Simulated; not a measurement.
{"step": "MoOI4* → MoI4* + O*", "face": "tetragonal MoSi₂(110)", "about": "Part of a network of reactions for the thermal atomic layer deposition of MoSi2 on itself. The slab was cut from the crystal at rev-vdW-DF2's lattice (a = 3.215, c = 7.867 Å), and is 6.8 Å thick, with its lowest 50% of atoms held and Mo and Si outermost. In rev-vdW-DF2 its surface energy is 8% above that of the lowest face that was tried, (112), at chemical potentials midway between those of the film's equilibria with its two neighbouring solids. In rev-vdW-DF2's tests of this slab with Cl, CO and an adatom, a finer k-mesh than the energies' moved an energy of adsorption by up to 0.005 eV (0.2%), a wider cell (where the site was the same) by 0.007 eV (0.3%), and more held layers by 0.04 eV (2.1%), where the percentages are of those energies' mean size. The film is taken to be this form of the crystal, though it may grow in another, or be amorphous.", "method": "Plane-wave PAW DFT in our DFT code. rev-vdW-DF2 made the structures and vibrations, from starts that learned potentials proposed, and r²SCAN+rVV10, optB88-vdW and RPBE are single points on those structures. optB88-vdW is close kin to rev-vdW-DF2, so their agreement shows little, and RPBE has no dispersion, so it binds large fragments too weakly. A star marks what is adsorbed. Each fragment is alone in its cell on a clean face, where a film that grows is crowded and rough. Energies are electronic, with no zero-point energy unless they say so. The slab is Mo28Si56, with its lowest 42 atoms held, in a cell of 1.25 nm² by 25 Å, with a dipole correction. Its k-mesh is 2×2 shifted for structures and 3×3 for energies, which are extrapolated from a Gaussian smearing of 0.2 eV. Each energy had a search for lower electronic states. rev-vdW-DF2's also tested for a magnet, and the other methods have spin only where it found one. Wavenumbers are with the slab held still, so by the reduced mass the stretch of a bond to one of its atoms is too low, by up to about half where that atom is much the lighter. Reactants and products are each at their lowest found, and apart, from runs that aren't among those timed here. For a metal complex that any cycle doses, a whole silane, H2, O2, O3 and N2O, that is only among the forms in which it lands from the gas. Free molecules and solids were relaxed in rev-vdW-DF2 too, in cells and meshes of their own, and each method has one cutoff for them and the slab. Atoms count as bonded within 1.22 times the sum of their covalent radii plus 0.1 Å, and hollows of different stacking aren't told apart.", "search": "The learned potential PET-MAD began 18 scans and 40 guesses with the bonds half made, and refined the lowest, which it also tried at 24 other places. Another learned potential climbed from 32 copies of the lowest tops. DFT tried 3 of the lowest paths, and a lower one may exist. Moves between sites and conformers are taken to be faster than the step. One calculator jumped between all these structures, which is the likely cause of any warning on its trajectory's energy.", "known_errors": ["Against 15 barriers of small molecules on Ru, Rh, Ir and NiAl, derived from measurements (three are those of functionals that match molecular beams, one of them RPBE), the mean absolute error was 0.41 eV (46% of the mean size) in rev-vdW-DF2, 0.50 (55%) in r²SCAN+rVV10, 0.35 (39%) in optB88-vdW and 0.16 (18%) in RPBE. On average rev-vdW-DF2 put the 7 from the gas 0.56 eV (77%) too low, the 5 splittings on the surface 0.29 eV (31%) too low and the 3 recombinations 0.28 eV (22%) too high. In rev-vdW-DF2, 29 differences between them of over 0.2 eV (0.87 on average) were 58% off, and 86% had the right sign. So rev-vdW-DF2 missed our pass mark (0.2 eV and 25%, with differences under 50% off and 85% right in sign). RPBE met it. Trends between faces are barely tested. No measured case had a halogen, a precursor or a large ligand, or was on Mo or a silicide.", "In all 26 whole reactions that were checked against tabulated enthalpies (of metal halides, carbonyls and RuO₄), all four methods put the way from the gaseous precursor to the film too far uphill, by a mean 1.6 to 1.9 eV a molecule (47% to 57% of the mean size). Their spread doesn't show this error, and how it's shared among the steps is unknown.", "A random 162 steps were searched again on PET-MAD alone, about three times as hard and from another seed. In rev-vdW-DF2 its top was over 0.1 eV lower (about 14% of a typical barrier) in 24, and that much higher in 11. Only 10 of the lower ones were converged saddles that lead to the products, and those were at most 0.5 eV lower.", "As a test of the program alone, VASP made r²SCAN+rVV10 single points on the same structures for 1099 steps of smaller fragments without spin. Its barriers differed from our DFT code's by a mean 0.004 eV (0.6% of their mean size), and by at most 0.03."], "outcome": "The top is a saddle that was converged on DFT's forces, with a negative curvature along its mode. DFT relaxations from its two sides gave the structures before and after it. Those could stop at 0.05 eV/Å, so either may be a shelf and no true minimum.", "top_above_the_reactants_eV": {"rev-vdW-DF2": 0.8, "r²SCAN+rVV10": 0.62, "optB88-vdW": 0.77, "RPBE": 0.75, "range": "0.18 eV, 24% of their mean size (0.18 eV without RPBE)"}, "top_above_the_free_molecule_eV": {"rev-vdW-DF2": -5.72, "r²SCAN+rVV10": -6.19, "optB88-vdW": -5.63, "RPBE": -3.33, "range": "2.86 eV, 55% of their mean size (0.56 eV without RPBE)", "signs": "agree"}, "reaction_energy_eV": {"rev-vdW-DF2": -0.54, "r²SCAN+rVV10": -0.8, "optB88-vdW": -0.53, "RPBE": -0.57, "range": "0.27 eV, 44% of their mean size (0.27 eV without RPBE)", "signs": "agree"}, "rates": {"about": "By transition-state theory, at kT/h over the highest in free energy of the top and the two sides, with no tunnelling, diffusion or count of equivalent paths. Where two fragments meet, a constant is per site, and is to be multiplied by both coverages. The adsorbate's atoms vibrate harmonically on a rigid slab, with imaginary modes and those under 50 cm⁻¹ raised to that, which understates the entropy of what is loosely bound.", "°C": [200, 300, 400], "forward": {"rev-vdW-DF2_zero_point_change_to_the_top_eV": -0.02, "rev-vdW-DF2_prefactor_over_the_top_at_300_°C_per_s": "2.6e+12", "log10_rate_constant_per_s": {"rev-vdW-DF2": [4.0, 5.5, 6.5], "r²SCAN+rVV10": [6.0, 7.1, 7.9], "optB88-vdW": [4.3, 5.8, 6.8], "RPBE": [4.6, 5.9, 6.9], "range": [2.0, 1.6, 1.4], "range_without_RPBE": [2.0, 1.6, 1.4]}}, "backward": {"rev-vdW-DF2_zero_point_change_to_the_top_eV": 0.0, "rev-vdW-DF2_prefactor_over_the_top_at_300_°C_per_s": "1.5e+12", "log10_rate_constant_per_s": {"rev-vdW-DF2": [-2.1, 0.4, 2.2], "r²SCAN+rVV10": [-2.9, -0.3, 1.6], "optB88-vdW": [-1.7, 0.7, 2.4], "RPBE": [-1.9, 0.6, 2.3], "range": [1.2, 1.0, 0.8], "range_without_RPBE": [1.2, 1.0, 0.8]}}, "from_the_gas": {"about": "Of an ideal gas that is trapped at every collision, and then either leaves or takes this step, on 15 sites a nm².", "collisions_per_site_and_s_at_10_Pa": [3200.0, 2900.0, 2700.0], "log10_chance_per_collision": {"rev-vdW-DF2": [0.0, 0.0, 0.0], "r²SCAN+rVV10": [0.0, 0.0, 0.0], "optB88-vdW": [0.0, 0.0, 0.0], "RPBE": [0.0, 0.0, 0.0], "range": [0.0, 0.0, 0.0], "range_without_RPBE": [0.0, 0.0, 0.0]}}}, "in_rev-vdW-DF2": {"apart": {"MoOI4*": "Mo to 2 Mo and 2 Si; I to 1 Mo and 1 Si; I to 1 Mo (×2); O to 1 Mo and 1 Si", "MoI4*": "Mo to 2 Mo and 2 Si; I to 1 Mo and 1 Si (×2); I to 1 Mo (×2)", "O*": "O to 1 Mo and 2 Si"}, "along_the_path": {"before": {"eV_against_the_top_on_the_structures_mesh": -0.81, "parting_Mo1–O6_Å": 2.17, "bonded": "Mo to 2 Mo and 2 Si; I to 1 Mo (×2); I to 1 Mo and 1 Si; O to 1 Mo and 1 Si"}, "top": {"eV_against_the_top_on_the_structures_mesh": 0.0, "parting_Mo1–O6_Å": 3.44, "bonded": "Mo to 2 Mo and 2 Si; I to 1 Mo and 1 Si (×2); I to 1 Mo; O to 1 Mo and 2 Si"}, "after": {"eV_against_the_top_on_the_structures_mesh": -0.79, "parting_Mo1–O6_Å": 4.73, "bonded": "Mo to 2 Mo and 2 Si; I to 1 Mo and 1 Si (×2); I to 1 Mo (×2); O to 1 Mo and 2 Si"}}, "at_the_top": {"bonds_to_the_slab_Å": {"Mo1–Si(s)": [2.51, 2.52], "Mo1–Mo(s)": [2.98, 3.23], "I2–Mo(s)": [2.9], "I2–Si(s)": [3.0], "I3–Mo(s)": [2.88], "I3–Si(s)": [3.01], "I4–Mo(s)": [2.8], "O6–Si(s)": [1.76, 1.84], "O6–Mo(s)": [2.18]}, "own_bonds_Å": {"Mo1–I2": 2.89, "Mo1–I3": 2.91, "Mo1–I4": 2.77, "Mo1–I5": 2.68}, "bader_charge_e": -2.15, "bader_charges_e": {"Mo1": 0.66, "I2": -0.29, "I3": -0.3, "I4": -0.34, "I5": -0.36, "O6": -1.53}, "work_function_eV": {"clean": 4.45, "with_it": 4.86}, "d_band_centre_of_the_bonded_atoms_when_clean_eV": -0.11, "moment_of_the_cell_μB": 0.79, "largest_move_of_a_slab_atom_Å": 0.24, "wavenumbers_cm-1": "20i 31 34 48 69 71 82 93 102 109 112 122 168 179 232 292 364 476", "structure_Å": "Mo1 0.00 0.00 2.08; I2 1.76 2.22 2.61; I3 -1.89 -2.14 2.59; I4 -2.09 1.68 2.77; I5 1.49 -1.35 3.84; O6 3.22 -0.62 1.02; Si(s) -0.99 -0.95 -0.03; Si(s) 0.71 1.22 -0.02; Mo(s) -1.83 1.64 -0.01; Mo(s) 1.51 -1.42 -0.07; Mo(s) 2.44 3.11 -0.06; Mo(s) -2.68 -2.84 -0.09; Si(s) 3.47 0.78 -0.02; Si(s) 4.25 -1.83 0.08"}}, "notes": ["The top's structure and vibrations were found without spin. Its single point has spin, which lowers it by 0.03 eV in rev-vdW-DF2.", "No barrier was sought between the gas and its adsorbed state."], "run_times": ["a search for a fragment's poses with the learned potential PET-MAD (90 atoms): 816 s on 16 vCPUs (Intel Xeon).", "a search for a step's saddles with the learned potential PET-MAD (90 atoms): 1,288 s on 16 vCPUs (AMD EPYC).", "rev-vdW-DF2 search for a saddle and its ends in our DFT code, with the learned potential PET-MAD choosing the steps, 2 runs (90 atoms): 552 to 655 s each on 16 vCPUs (AMD EPYC).", "rev-vdW-DF2 relaxation of a slab in our DFT code (84 atoms): 23 s on 16 vCPUs (AMD EPYC).", "rev-vdW-DF2 single point on a slab in our DFT code, with a search for lower electronic states, 3 runs (84 to 90 atoms): 23 to 326 s each on 16 vCPUs (AMD EPYC).", "r²SCAN+rVV10 single point on a slab in our DFT code, with a search for lower electronic states, 2 runs (84 to 90 atoms): 89 to 341 s each on 16 vCPUs (AMD EPYC).", "optB88-vdW single point on a slab in our DFT code, with a search for lower electronic states, 2 runs (84 to 90 atoms): 34 to 279 s each on 16 vCPUs (AMD EPYC, Intel Xeon).", "RPBE single point on a slab in our DFT code, with a search for lower electronic states, 2 runs (84 to 90 atoms): 37 to 340 s each on 16 vCPUs (AMD EPYC, Intel Xeon).", "searches for saddles and their ends with a learned potential, and not DFT (90 atoms): 24 s on one shared H100.", "rev-vdW-DF2 force constants of an adsorbate by finite differences in our DFT code (90 atoms): 526 s on 16 vCPUs (AMD EPYC)."]}